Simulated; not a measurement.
{"formula": "YCu", "space_group": "Pm-3m", "property": "relaxed structure and ground state", "method": {"name": "MS2", "program": "VASP 6.6.1", "in_general": "The crystal is relaxed with density functional theory in VASP, a plane-wave PAW code, using MS2, a meta-GGA functional, with spin. DFT starts from a learned potential's guess (PET-MAD or PET-OMat) where that lies near the starting structure, and from the starting structure too where the guess goes far. A few collinear magnetic orders are tried wherever a moment survives, and the relaxation keeps the starting symmetry unless such an order lowers it. All this is at 0 K, for perfectly ordered crystals, without zero-point energy, spin–orbit coupling, a Hubbard U or long-range dispersion forces. VASP gives the energies, forces and stresses, and our own optimiser moves the atoms and the cell, with the stress corrected for the finite cutoff. In our tests, runs on one structure settled in states up to 0.17 eV per atom apart, and volumes were up to 8% too small."}, "values": {"volume_Å3_per_atom": 20.61, "density_g_per_cm3": 6.14, "formation_energy_eV_per_atom": -0.203, "band_gap_eV": 0.0, "magnetic_order": "none"}, "structure": {"cell": {"a": 3.454}, "sites": [["Y", "1a", 0, 0, 0], ["Cu", "1b", 0.5, 0.5, 0.5]], "relaxed_in": "MS2", "starting_structure": "a calculated one from the Materials Project", "before_relaxation": {"space_group": "Pm-3m", "cell": {"a": 3.458}, "sites": [["Y", "1a", 0, 0, 0], ["Cu", "1b", 0.5, 0.5, 0.5]]}}, "notes_on_the_results": {"notes": ["Relaxed YCu: space group Pm-3m, 2 atoms in the primitive cell, 20.61 Å³ per atom, 6.14 g/cm³", "Neighbours: Y has 8 Cu at 2.99 Å and 6 Y at 3.45 Å. Cu has 8 Y at 2.99 Å and 6 Cu at 3.45 Å.", "Formation energy: −0.203 eV per atom, from hcp Y (space group P6_3/mmc, ferromagnetic in MS2, unlike the real metal) and fcc Cu (space group Fm-3m).", "Magnetism: no moments. No lower state came from starting with parallel spins.", "Band gap (MS2): none, so it is a metal. The density of states at the Fermi level, averaged over about 0.1 eV, is 0.56 per eV per atom."]}, "run_times": {"this_calculation": ["VASP, MS2 single point, 3 runs (2 atoms, light settings): from 41 s (108 k-points, spin-polarised) to 93 s (11×11×11 k-mesh, spin-polarised) on 4 vCPUs (Intel Xeon), summing to 3.2 min.", "The learned potential PET-OMat, finite-difference Hessian to precondition DFT's relaxation, 2 runs (2 atoms): 8 to 9 s each on 4 vCPUs.", "VASP, MS2 relaxation, 2 runs (2 atoms, 3 steps): 3.8 min (1,024 k-points) and 6.5 min (2,916 k-points) on 4 vCPUs (AMD EPYC).", "VASP, MS2 single point with band energies (2 atoms, 1,024 k-points, bands at 118 k-points): 2.0 min on 4 vCPUs (Intel Xeon).", "Together these used 63 vCPU-minutes."]}}